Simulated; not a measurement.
{"formula": "NaSbS2", "space_group": "C2/c", "property": "point defect", "of": {"defect": "Sn on Sb's site"}, "method": {"name": "r²SCAN supercell at one k-point, searched from several starting structures in PBEsol, corrected for its size, and set against HSE06's band edges", "program": "VASP 6.6.1, with our DFT code for the band edges and the permittivity, and pydefect 0.10.1 for the correction", "known_error": "Twenty donors' levels were 0.15 eV from measured ones on average, but the seven deeper than 0.1 eV were 0.4 off and the worst 1.4, and localised holes were up to 0.8 eV too deep; formation energies were 0.5 eV off for Schottky and Frenkel pairs, nearly all in halides, and a like calculation of neutral oxygen vacancies was 0.8 eV off."}, "notes": ["Charges from +1 to −1 were calculated, in a supercell of 48 atoms whose images lie 10.8 Å apart. There, at one mean-value k-point, away from Γ, VASP relaxed nine defect structures with PBEsol, and then, with r²SCAN, the best at each charge that the defect held. A relaxation stops, often at its first step in the second functional, once it is predicted to gain under 4 meV more in the first or 8 meV in the second, and that gain is counted. One that runs out of steps may have up to 50 meV left. The size correction (after Kumagai and Oba) uses a static permittivity of 9 to 54 by axis.", "The remaining notes are on the crystal's structure and ground state.", "The gap in r²SCAN is typically 20 to 30% too narrow, by our tests."], "caution": "Some of these results are doubtful; see the notes after them.", "structure": {"cell": {"a": 8.285, "b": 8.328, "c": 6.863, "beta": 124.58}, "sites": [["Na", "4e", 0, 0.1343, 0.25], ["Sb", "4e", 0, 0.6015, 0.25], ["S", "8f", 0.2213, 0.4114, 0.2407]], "relaxed_in": "r²SCAN", "starting_structure": "a measured one from the Crystallography Open Database"}, "values": {"host_band_gap_eV": 1.57, "stable_charges": [0, -1], "further_charges_may_be_stable": true, "transition_levels": [{"charges": "0/-1", "above_valence_band_eV": 0.48, "below_conduction_band_eV": 1.09}], "formation_energy_with_fermi_level_at_valence_band_top_eV": {"+1": 0.78, "0": 0.42, "-1": 0.91}, "formation_energy_with_fermi_level_in_mid_gap_eV": 0.12, "growth_for_these_energies": {"favours_the_defect": "most", "chemical_potentials_from_elements_at_0_K_eV": {"Sn": -0.36, "Sb": 0.0}, "in_equilibrium_with": ["solid SnS from the Materials Project", "solid Na₂SnS₃ (structure by analogy)"]}, "unpaired_electrons": {"0": 1, "-1": 0}}, "ground_state": {"method": "r²SCAN", "program": "our DFT code", "energy_above_hull_meV_per_atom": 0, "magnetic_order": "none"}, "notes_on_the_results": {"notes": ["Aligned by the mean electrostatic potential, HSE06's valence-band top lies 0.24 eV below r²SCAN's, and its conduction-band bottom 0.16 eV above r²SCAN's, whose gap is 1.18 eV with the supercell's settings. These values leave out spin–orbit coupling, which narrows the ground state's gap by 0.05 eV. Unless it is said below, a deep level stays put while those edges move, so its depth changes by that edge's shift.", "At the level (0/−1) the hole is localised on a single Sn (one with 4 S neighbours), though it is at the point of spreading. Its energy is taken from the orbital that it empties, in the distorted cell with that orbital filled, since r²SCAN would spread it out, and moves with the valence-band top from r²SCAN to HSE06. In our tests holes that spread this far over their neighbours came out 0.2 to 0.3 eV too deep in a cell of the usual size. It isn't known whether the defect can turn positive, since no starting structure put a second hole into the first one's distortion.", "At a charge of −1, it has 4 S at 2.58 to 2.87 Å, where Sb had 4 S at 2.45 to 2.78 Å. At a charge of 0 the defect has the localised hole. 33% of its orbital is on one Sn, with 38% in all on four S nearby. The Sn's 4 bonds to S, of 2.58 to 2.87 Å, shorten by between 0.08 and 0.12 Å. The Sn moves 0.20 Å relative to those neighbours.", "The following capture's numbers are only for information, and aren't settled, since the carrier is loosely trapped, and in GaN such a one's emission came out 0.8 eV too low. At a charge of 0 the defect can capture an electron from the conduction-band bottom, which frees 1.09 eV. The atoms then move, by 2.7 amu^½ Å in mass-weighted distance, and give 0.37 eV to phonons, so the emission peaks at 0.72 eV. Of that relaxation, 0.14 eV is the correction for the cell's size, mostly for the ions' polarisation beyond it. The motion and its forces are only those within the cell. By the forces that set off that motion, the phonons' mean energy is 29 meV, and so the Huang–Rhys factor is 13. That makes the band 0.24 eV wide at half its height in the cold, and 0.34 eV at 300 K. The two states' parabolas cross 0.35 eV up, which is the classical barrier to capture without light. Any error in HSE06's gap passes into these energies.", "With the Fermi level less than 0.67 eV below the conduction-band bottom its energy is below zero, so it would form until it had pushed the Fermi level back.", "At a charge of +1, where it isn't stable, the last carriers may be the band's own, which only so small a cell holds near the defect. Only the nearest neighbours are listed, so longer bonds may be left out.", "The remaining notes are on the crystal's structure and ground state.", "The crystal's relaxation began in space group P-1 with 8 atoms in the primitive cell, and ended within 0.03 Å of the higher symmetry of space group C2/c."]}, "run_times": {"this_property": ["Our DFT code, r²SCAN single point, 2 runs (8 atoms): 5 s (4×4×4 k-mesh) and 21 s (240 k-points) on 4 vCPUs (Intel Xeon 6975P-C).", "Our DFT code, r²SCAN single point with band energies, 2 runs (8 atoms): 7 s (100 k-points, bands at 4 k-points) and 15 s (4×4×4 k-mesh, bands at 198 k-points) on 4 vCPUs (Intel Xeon 6975P-C).", "Our DFT code, HSE06 single point with band energies (8 atoms, 100 k-points, bands at 2 k-points): 1.7 min on 16 vCPUs (AMD EPYC).", "Our DFT code, r²SCAN DFPT Γ-point phonons, permittivity and Born charges with their ground state (8 atoms, 150 k-points, 448-point k-mesh for the density and further k-points of its own for the field's response): 2.0 min on 16 vCPUs (AMD EPYC).", "pydefect, finite-size charge corrections, 15 runs: 2 to 3 s each on 4 vCPUs (AMD EPYC), summing to 36 s.", "Its runs, timed or not, include those on the perfect crystal, and any on an element, but not those behind its hull of competing phases."]}}